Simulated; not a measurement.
{"formula": "Sc3RuAl3Sn2", "space_group": "P-62m", "property": "electric field gradients and quadrupole couplings", "method": {"name": "r²SCAN", "program": "dft", "known_error": "In our tests on 74 crystals, 83 quadrupole couplings of various elements lay typically 10% from the measured ones, and within 25% four times in five, though small ones can be far off."}, "notes": ["The gradients are for atoms at rest. Vzz is the tensor's principal value of largest size. A coupling is the size of eQVzz/h, for the isotope's tabulated quadrupole moment Q (Stone, IAEA, INDC(NDS)-0833, 2021).", "Spin–orbit coupling is left out, which can move the gradients at and beside Sn. In our tests it moved some heavy elements' by next to nothing, and Bi's in Bi₂Se₃ by over half."], "caution": "Some of these results are doubtful; see the notes after them.", "values": {"sites": {"Sc": {"Vzz_1e21_V_per_m2": -1.8, "asymmetry": 0.63, "isotope": "45Sc", "quadrupole_coupling_size_MHz": 9.59, "highest_NQR_line_MHz": 1.97}, "Ru": {"Vzz_1e21_V_per_m2": -0.52, "asymmetry": 0.0, "isotope": "101Ru", "quadrupole_coupling_size_MHz": 5.79, "highest_NQR_line_MHz": 1.74}, "Al": {"Vzz_1e21_V_per_m2": -3.27, "asymmetry": 0.23, "Vzz_axis": "along c", "isotope": "27Al", "quadrupole_coupling_size_MHz": 11.6, "highest_NQR_line_MHz": 3.45}, "Sn": {"Vzz_1e21_V_per_m2": -7.98, "asymmetry": 0.0}}}, "structure": {"cell": {"a": 6.974, "c": 4.185}, "sites": [["Sc", "3f", 0.3942, 0, 0], ["Ru", "1a", 0, 0, 0], ["Al", "3g", 0.7773, 0, 0.5], ["Sn", "2d", "1/3", "2/3", 0.5]], "relaxed_in": "r²SCAN", "starting_structure": "a calculated one from the Alexandria database"}, "ground_state": {"method": "r²SCAN", "program": "dft", "energy_above_hull_meV_per_atom": 33, "magnetic_order": "none"}, "notes_on_the_results": {"notes": ["By Löwdin's projections, Al's p orbital along the axis of Vzz holds 0.97 electrons, and the two across it 0.69 each on average. These counts move charge from anions to cations, so they compare only between sites with like neighbours, and to about 0.03 electron. In our tests such counts followed large changes of a gradient, but not always those of about 10%.", "At Sc, Ru and Sn, a coarser mesh of k-points may change the gradient by up to a quarter, or by 0.04 × 10²¹ V/m² where it is small."]}, "run_times": {"this_property": ["r²SCAN single point with electric field gradients (9 atoms, 2,880 k-points): 19 s on 16 vCPUs (AMD EPYC).", "r²SCAN single point with electric field gradients (9 atoms, 1,215 k-points): 26 s on 4 vCPUs (AMD EPYC).", "r²SCAN single point (9 atoms, 588 k-points): 23 s on 4 vCPUs (AMD EPYC).", "Together these used 8.3 vCPU-minutes."]}}